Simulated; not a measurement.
{"formula": "MnPd9Bi2", "space_group": "P4/mmm", "property": "magnetic moments under pressure", "method": {"name": "r²SCAN, from cells of slightly less and more volume with the shape and atoms relaxed, at 0 K", "program": "dft", "known_error": "In our tests of r²SCAN on three strongly magnetic metals, the net moment's fall with pressure was within 12% of the measured one in two of them, but three times too small in YFe₂, and in 29 crystals whose d ln m/d ln V was 1 or more, another meta-GGA found no magnetic order in half, and typically differed by a factor of two in the rest."}, "notes": ["The values leave out spin–orbit coupling.", "The remaining notes are on the crystal's structure and ground state.", "r²SCAN can give a metal moments that are too large, or that the real one lacks, and can choose the wrong order."], "caution": "The crystal's structure or ground state is in some doubt; see the notes after the results.", "structure": {"cell": {"a": 4.036, "c": 12.106}, "sites": [["Mn", "1a", 0, 0, 0], ["Pd", "1c", 0.5, 0.5, 0], ["Pd", "2e", 0, 0.5, 0.5], ["Pd", "2h", 0.5, 0.5, 0.3334], ["Pd", "4i", 0, 0.5, 0.1562], ["Bi", "2g", 0, 0, 0.3216]], "relaxed_in": "r²SCAN", "starting_structure": "a calculated one from the Alexandria database"}, "values": {"log_moment_slope_with_log_volume": 0.12, "hydrostatic_bulk_modulus_GPa": 148}, "ground_state": {"method": "r²SCAN", "program": "dft", "energy_above_hull_meV_per_atom": 0, "magnetic_order": "antiferromagnetic", "kind_of_order_is_decided_in_this_method": false}, "notes_on_the_results": {"notes": ["With 2% less and more volume (steps of 0.02 in ln V), and the shape and atoms relaxed, in the same magnetic order, the pressure changes by +3.12 and −2.80 GPa, which is a bulk modulus of 148 GPa. Each 1% of volume changes a by 0.31% and c by 0.37%.", "The integral of the spin density's size, which is 0.43 μB per atom, changes by −0.24% when squeezed and by +0.22% when stretched, so d ln m/d ln V is 0.12.", "The remaining notes are on the crystal's structure and ground state.", "The magnetic order is undecided, since the lowest states are too close to rank with confidence."]}, "run_times": {"this_property": ["r²SCAN relaxation in a fixed cell, 7 runs (24 atoms, 242 k-points, spin-polarised): from 67 s (2 steps) to 2.4 min (1 step) on 16 vCPUs (Intel Xeon), summing to 12 min."]}}